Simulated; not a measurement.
{"formula": "Ba2PdAuAl6", "space_group": "R-3m", "property": "Bader charges", "method": {"name": "r²SCAN, with Bader's analysis of the density", "program": "our DFT code", "known_error": "In our tests on over 100 crystals, our DFT code's and VASP's mean charges of an element differed by 0.01 e in the median, and by about 0.3 e at most, in perchlorates, where our DFT code's match a calculation with all the electrons."}, "notes": ["A Bader charge is not an oxidation state: in a salt it's usually smaller, and in an alloy it also counts how the atoms share the space.", "Our own script averages the atoms' charges, and gives any maximum of the density on a bond between two like atoms of a non-metal or metalloid to those atoms.", "Electrons between the atoms, as in an electride, count as an atom's unless the density has a maximum there.", "The values leave out spin–orbit coupling."], "values": {"mean_charges_e": {"Ba": 1.2, "Pd": -3.71, "Au": -2.73, "Al": 0.68}, "mean_basin_volumes_Å3": {"Ba": 28.6, "Pd": 38.6, "Au": 38.6, "Al": 16.3}}, "structure": {"cell": {"a": 6.654, "c": 18.16}, "sites": [["Ba", "6c", 0, 0, 0.202], ["Pd", "3a", 0, 0, 0], ["Au", "3b", 0, 0, 0.5], ["Al", "18h", 0.1312, 0.8688, 0.6212]], "relaxed_in": "r²SCAN", "starting_structure": "a calculated one from the Alexandria database"}, "ground_state": {"method": "r²SCAN", "program": "our DFT code", "energy_above_hull_meV_per_atom": 40, "magnetic_order": "none"}, "run_times": {"this_property": ["Our DFT code, r²SCAN single point with Bader charges (10 atoms, 432 k-points): 28 s on 4 vCPUs (AMD EPYC)."]}}